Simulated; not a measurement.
{"formula": "Na2Pb(OH)6", "space_group": "R-3", "property": "relaxed structure and formation energy", "method": {"name": "r²SCAN+rVV10", "program": "our DFT code", "known_error": "On layered crystals in our tests, it missed measured formation enthalpies by 0.08 eV per atom and volumes by 1.9% on average. Its competing phases and elements may have used any of our builds. Put on one zero, their energies agreed within 0.13 meV per atom in nine of ten, but about one magnetic run in fifty ended in another state."}, "notes": ["A learned potential took the relaxation's first steps, and DFT finished it. No distortion of lower symmetry was looked for, except any that an order of spins or orbitals brings, so the crystal may be unstable against one.", "The values with spin–orbit coupling rest on a further run, with no atom moved. All the others leave it out. In our tests on six compounds, our DFT code and VASP differed by 0.01 eV per atom on average in the coupling's effect on the formation energy.", "The hull is built from a list of measured and predicted phases of these elements, in the same method. Most of those were relaxed by a learned potential and then loosely by DFT, which in a few left the potential's cell as it was.", "Without spin–orbit coupling, which lowers free atoms of Tl, Pb, Bi and Po, the cohesive energy is too high.", "The formation energy leaves out zero-point energy, which matters with so much hydrogen.", "The formation energy is relative to bcc Na, fcc Pb, O₂ molecules and H₂ molecules.", "Our list of phases has no other structure of this formula, so none was compared.", "The gap in r²SCAN+rVV10 is typically 20 to 30% too narrow, by our tests."], "structure": {"cell": {"a": 5.957, "c": 14.011}, "sites": [["Na", "6c", 0, 0, 0.3324], ["Pb", "3a", 0, 0, 0], ["O", "18f", 0.002, 0.3101, 0.0836], ["H", "18f", 0.0419, 0.2874, 0.1486]], "relaxed_in": "r²SCAN+rVV10", "before_relaxation": {"source": "a calculated one, made by putting other elements into a structure from the Materials Project or the Crystallography Open Database and relaxing it with the learned potential PET-OMat", "space_group": "R-3", "cell": {"a": 6.13, "c": 14.59}, "sites": [["Na", "6c", 0, 0, 0.3322], ["Pb", "3a", 0, 0, 0], ["O", "18f", 0.001, 0.3064, 0.0808], ["H", "18f", 0.0405, 0.284, 0.1438]]}}, "values": {"formation_energy_eV_per_atom": -1.27, "energy_above_hull_meV_per_atom": 0, "cohesive_energy_eV_per_atom": 3.7, "band_gap_eV": 2.87, "gap_is_direct": false, "least_direct_gap_eV": 3.01, "density_g_per_cm3": 4.11, "volume_Å3_per_atom": 9.57, "magnetic_order": "none", "formation_energy_with_spin_orbit_eV_per_atom": -1.253, "band_gap_with_spin_orbit_eV": 2.88, "least_direct_gap_with_spin_orbit_eV": 3.02, "dimensions_of_bonding": 2, "is_polar": false, "nearest_neighbours_Å": {"O–H": 0.97, "Pb–O": 2.18, "Na–O": 2.37}, "neighbours": {"Na": "6 O at 2.37 Å [NaO₆ octahedron, angles 78 to 98°]", "Pb": "6 O at 2.18 Å [PbO₆ octahedron, angles 86 to 94°]", "O": "1 H at 0.97 Å, 1 Pb at 2.18 Å and 2 Na at 2.37 Å", "H": "1 O at 0.97 Å, facing 1 O at 2.26 Å (O–H···O 145°)"}, "shortest_distances_of_other_pairs_Å": {"Na–Pb": 3.44, "Na–Na": 3.44}, "lowest_mixture_of_other_formulas": [{"formula": "Na2(OH)2·7H2O", "space_group": "P2_1/c", "share_of_atoms": 0.675, "formation_energy_eV_per_atom": -1.181, "structure_is_from": "the Materials Project"}, {"formula": "Na2PbO3", "space_group": "C2/c", "share_of_atoms": 0.25, "formation_energy_eV_per_atom": -1.54, "structure_is_from": "the Materials Project"}, {"formula": "PbO2", "space_group": "Pbcn", "share_of_atoms": 0.075, "formation_energy_eV_per_atom": -1.029, "structure_is_from": "the Materials Project"}], "energy_above_that_mixture_meV_per_atom": -11}, "measured": ["Measured on Na2Pb(OH)6 (phase not stated): density 3.943 g/cm³."], "notes_on_the_results": {"notes": ["Through its 6 O, Na shares edges with 3 Na and 3 Pb. Through its 6 O, Pb shares edges with 6 Na.", "The strongest bonds, judged by their lengths, form layers, and the shortest contact between those is H–H at 2.11 Å. Between atoms other than H it is O–O at 2.99 Å.", "No moments survive from a start with parallel spins.", "The band gap is indirect, from the zone-boundary point k = (0, 0.5, 1) to Γ. The least direct gap lies at Γ. Here k is in the reciprocal axes of the conventional cell."]}, "run_times": {"relaxation_and_ground_state": ["Our DFT code, r²SCAN+rVV10 single point, 2 runs (15 atoms): 6 s (50 k-points) and 10 s (4×4×4 k-mesh, spin-polarised) on 4 vCPUs (Intel Xeon).", "Our DFT code, r²SCAN+rVV10 relaxation, 2 runs (15 atoms): 7 s (7×7×7 k-mesh, 2 steps) and 9 s (4×4×4 k-mesh, 8 steps) on 16 vCPUs (Intel Xeon).", "Our DFT code, r²SCAN+rVV10 single point with band energies (15 atoms, 4×4×4 k-mesh, bands at 81 k-points): 7 s on 16 vCPUs (Intel Xeon).", "Our DFT code, r²SCAN+rVV10 single point with band energies (15 atoms, 4×4×4 k-mesh, bands at 40 k-points): 9 s on 4 vCPUs (Intel Xeon).", "Our DFT code, r²SCAN+rVV10+SOC single point with band energies (15 atoms, 50 k-points, bands at 10 k-points): 5 s on 16 vCPUs (AMD EPYC).", "Together these used 9.1 vCPU-minutes."]}}